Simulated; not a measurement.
{"formula": "MgFeCr4O8", "space_group": "Cm", "property": "relaxed structure and formation energy", "method": {"name": "r²SCAN+U (U = 2.5 eV on Fe and 1 eV on Cr)", "program": "dft", "known_error": "On oxides and halides with a U in our tests, it missed measured formation enthalpies by 0.03 eV per atom and volumes by 1% on average. Its competing phases and elements may have used any of our builds. Put on one zero, their energies agreed within 0.13 meV per atom in nine of ten, but about one magnetic run in fifty ended in another state."}, "notes": ["A learned potential took the relaxation's first steps, and DFT finished it. No distortion of lower symmetry was looked for, except any that an order of spins or orbitals brings, so the crystal may be unstable against one.", "The hull is built from a list of measured and predicted phases of these elements, in the same method. Most of those were relaxed by a learned potential and then loosely by DFT, which in a few left the potential's cell as it was.", "The energies of the metals with a U, and of O₂, F₂ and Cl₂, each have a shift that is fitted to measured formation enthalpies.", "A label such as Cr1 counts that element's sites, in the structure's order.", "The formation energy is relative to hcp Mg, Fe's fitted energy, Cr's fitted energy and O₂'s fitted energy.", "Our list of phases has no other structure of this formula, so none was compared.", "In our tests on oxides, the gap in r²SCAN with a U missed measured ones by 0.5 eV on average, and was about as often too wide as too narrow.", "r²SCAN+U can choose the wrong magnetic order, or give one to a crystal that really has none.", "With a U, an order of the d orbitals can distort a crystal far more than it really does."], "caution": "Some of these results are doubtful; see the notes after them.", "values": {"formation_energy_eV_per_atom": -2.391, "energy_above_hull_meV_per_atom": 2, "band_gap_eV": 2.07, "gap_is_direct": true, "least_direct_gap_eV": 2.07, "density_g_per_cm3": 4.71, "volume_Å3_per_atom": 10.48, "magnetic_order": "ferrimagnetic", "kind_of_order_is_decided_in_this_method": false, "net_moment_μB_per_formula_unit": 2.0, "dimensions_of_bonding": 3, "is_polar": false, "nearest_neighbours_Å": {"Mg–O": 1.97, "Cr–O": 1.99, "Fe–O": 1.99}, "neighbours": {"Mg": "4 O (1 at 1.97 and 3 at 1.98 Å) [MgO₄ tetrahedron]", "Fe": "4 O (1 at 1.99 and 3 at 2.00 Å) [FeO₄ tetrahedron]", "Cr1, Cr2 and Cr3": "6 O at 1.99 to 2.00 Å [CrO₆ octahedron, angles 83 to 97°]", "O1, O2 and O5": "3 Cr at 1.99 to 2.00 Å and 1 Fe at 1.99 to 2.00 Å", "O3, O4 and O6": "1 Mg at 1.97 to 1.98 Å and 3 Cr at 2.00 Å"}, "shortest_distances_of_other_pairs_Å": {"Cr–Cr": 2.93, "Fe–Cr": 3.45, "Mg–Cr": 3.45, "Mg–Fe": 3.59}, "lowest_mixture_of_other_formulas": [{"formula": "FeCr2O4", "space_group": "I4_1/amd", "share_of_atoms": 0.5, "formation_energy_eV_per_atom": -2.165}, {"formula": "MgCr2O4", "space_group": "Fd-3m", "share_of_atoms": 0.5, "formation_energy_eV_per_atom": -2.621, "structure_is_from": "the Materials Project"}], "energy_above_that_mixture_meV_per_atom": 2}, "structure": {"cell": {"a": 10.237, "b": 5.92, "c": 5.873, "beta": 124.46}, "sites": [["Mg", "2a", 0, 0, 0], ["Fe", "2a", 0.2491, 0, 0.7506], ["Cr", "2a", 0.6253, 0, 0.3752], ["Cr", "2a", 0.6247, 0, 0.8755], ["Cr", "4b", 0.3741, 0.2502, 0.3749], ["O", "2a", 0.3888, 0, 0.1626], ["O", "2a", 0.3892, 0, 0.616], ["O", "2a", 0.8613, 0, 0.1341], ["O", "2a", 0.8624, 0, 0.5922], ["O", "4b", 0.1098, 0.2729, 0.611], ["O", "4b", 0.137, 0.2706, 0.1373]], "relaxed_in": "r²SCAN+U (U = 2.5 eV on Fe and 1 eV on Cr)", "before_relaxation": {"source": "a calculated one from the Materials Project", "space_group": "F-43m", "cell": {"a": 8.516}, "sites": [["Mg", "4a", 0, 0, 0], ["Fe", "4c", 0.25, 0.25, 0.25], ["Cr", "16e", 0.6252, 0.6252, 0.6252], ["O", "16e", 0.3871, 0.3871, 0.3871], ["O", "16e", 0.8638, 0.8638, 0.8638]]}}, "notes_on_the_results": {"notes": ["The crystal's structure is within 0.1 Å of space group F-43m.", "The crystal's relaxation began in space group F-43m with 14 atoms in the primitive cell, and didn't keep that symmetry.", "Through its 4 O, Mg shares corners with 12 Cr. Through its 4 O, Fe shares corners with 12 Cr. Through its 6 O, each Cr shares edges with 6 Cr, and corners with 3 Mg and 3 Fe.", "The magnetic order is undecided, since the lowest states are too close to rank with confidence.", "The gap depends on the order: in r²SCAN+U and on the same k-points, another state, with opposed spins and no net moment, has a gap that is 0.25 eV wider.", "The magnetic order is in doubt, since the runs that ranked the orders may have filled the orbitals differently.", "Occupations of the d shells' natural orbitals, out of 1 for each spin, with U = 1 eV on Cr and 2.5 eV on Fe: Fe, majority 1.00, 0.99 × 4 and minority 0.98, 0.10, 0.09, 0.07, 0.04; Cr1, majority 0.98 × 3, 0.31 × 2 and minority 0.24 × 2, 0.09 × 3; Cr3, majority 0.99, 0.98 × 2, 0.31, 0.30 and minority 0.24 × 2, 0.09 × 3; Cr2, majority 0.99, 0.98 × 2, 0.32, 0.30 and minority 0.24 × 2, 0.09 × 3.", "The electrons with a U may settle in several states, and this is the lowest that a search found in this cell. The orbitals with a U have less symmetry than the starting structure, and the atoms were free to follow.", "The band gap is direct, at the zone-boundary point k = (0.5, 0.5, −0.5). Both edges of the gap belong to the majority spin. The valence bands are as high at a point near k = (0.02, 0.43, −0.5), to within 0.01 eV. Here k is in the reciprocal axes of the conventional cell."]}, "run_times": {"relaxation_and_ground_state": ["r²SCAN+U single point, 3 runs (14 atoms): from 7 s (75 k-points, light settings) to 49 s (4×4×4 k-mesh, spin-polarised) on 4 vCPUs (Intel Xeon), summing to 75 s.", "r²SCAN+U search for the lowest filling of the orbitals, 3 runs (14 atoms, 16 k-points, spin-polarised, light settings): 6 s to 3.2 min each on 4 vCPUs, summing to 5.3 min.", "r²SCAN+U single point, 22 runs (spin-polarised): from 7 s (14 atoms, 4×4×4 k-mesh) to 52 s (28 atoms, 32 k-points, light settings) on 4 vCPUs, summing to 6.7 min.", "r²SCAN+U single point, 2 runs (28 atoms, 216 k-points, spin-polarised): 33 to 46 s each on 16 vCPUs (AMD EPYC).", "r²SCAN+U relaxation, 9 runs (spin-polarised): from 19 s (14 atoms, 75 k-points, 4 steps) to 75 s (14 atoms, 75 k-points, 7 steps) on 4 vCPUs, summing to 6.2 min.", "r²SCAN+U relaxation, 2 runs (14 atoms, 432 k-points, spin-polarised, 2 steps): 29 to 33 s each on 16 vCPUs (AMD EPYC).", "r²SCAN+U single point with band energies (14 atoms, 432 k-points, bands at 134 k-points, spin-polarised): 24 s on 16 vCPUs (AMD EPYC).", "r²SCAN+U single point with band energies (14 atoms, 432 k-points, bands at 53 k-points, spin-polarised): 2.7 min on 4 vCPUs (Intel Xeon Platinum 8375C).", "Together these used 2.2 vCPU-hours."]}}